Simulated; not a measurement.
{"material": "amorphous As₃₅Si₉Te₄₃.₇S₁₂.₃", "family": "chalcogenide glasses", "design": {"Ge": 0, "As": 35, "Sb": 0, "Si": 9, "Ga": 0, "chalcogens": {"Te": 78, "S": 22}}, "nominal_atomic_percent": {"As": 35, "Si": 9, "Te": 43.68, "S": 12.32}, "method": "A learned potential (a NEP fitted to r²SCAN-D3) cooled 16 melts of about 400 atoms from 1400 K at 0.5 K/ps in LAMMPS. The melts were cooled under 0.1 GPa, which was then released. The densities and neighbours are the potential's, at 300 K, over the 16 that stayed amorphous. The mean coordination counts an atom's neighbours, which lie within 1.18 times the sum of the covalent radii. The neighbours are counted in the same way. The rest are means over small cells, which the potential quenched faster. r²SCAN-D3 in the DFT code relaxed the atoms without spin, in a cell whose volume the potential had set, and HSE06 was run on the result. A gap lies between a cell's highest filled and lowest empty levels at Γ. The gap without tail states leaves about four orbitals per hundred atoms out of each band. The formation energy is from the elements' crystals, with no correction. The quench is many orders of magnitude faster than any real melt's, and the glass has no hydrogen or pores, so a deposited film may be denser or lighter. This composition may crystallise or unmix when it is really melted. In tests r²SCAN-D3 lowered the potential's resting cells by 20 to 75 meV/atom, so the potential's structures are approximate.", "check_against_measurements": {"summary": "This method's density was compared with 44 bulk chalcogenide glasses. It was 5% low on average and 12% low at worst, and a change between any two was off by 4.4% (root mean square). Between like glasses of one series it did no better than keeping the volume of an atom constant. The error follows the composition, for a reason that is unchecked. Ge–As–Se glasses with at most 25% Ge and at least 60% Se were 6 to 10% too light and GeS₂ 12%, while selenides with 33 to 40% Ge were within 2%, glasses with Ga within about 3%, and tellurides 0 to 5% too light. The number density is the same quantity over the known mean mass, so it has the same errors. No deposited film was compared, and nor was any gap, formation energy or coordination number.", "properties": {"density": {"bar": "met", "least_change_taken_as_resolved": "13%"}, "number density": {"bar": "met", "least_change_taken_as_resolved": "13%"}}}, "density_g_per_cm3": {"mean": 4.585, "standard_error": 0.007}, "atoms_per_nm3": {"mean": 31.223, "standard_error": 0.048}, "mean_coordination": {"mean": 2.608, "standard_error": 0.006}, "formation_energy_ev_per_atom": {"mean": -0.012, "standard_error": 0.004}, "r2scan_gap_ev": {"mean": 0.629, "standard_error": 0.076}, "r2scan_gap_without_tail_states_ev": {"mean": 1.19, "standard_error": 0.039}, "hse06_gap_ev": {"mean": 0.956, "standard_error": 0.09}, "hse06_gap_without_tail_states_ev": {"mean": 1.569, "standard_error": 0.048}, "each_glass_density_g_per_cm3": [4.551, 4.61, 4.598, 4.577, 4.616, 4.583, 4.623, 4.574, 4.51, 4.56, 4.575, 4.617, 4.594, 4.596, 4.593, 4.587], "neighbours": {"As": {"As": {"number": 1.442, "distance_angstrom": 2.511}, "Si": {"number": 0.128, "distance_angstrom": 2.394}, "S": {"number": 0.06, "distance_angstrom": 2.296}, "Te": {"number": 1.405, "distance_angstrom": 2.669}}, "Si": {"As": {"number": 0.498, "distance_angstrom": 2.394}, "Si": {"number": 0.024, "distance_angstrom": 2.45}, "S": {"number": 2.497, "distance_angstrom": 2.148}, "Te": {"number": 0.991, "distance_angstrom": 2.541}}, "S": {"As": {"number": 0.171, "distance_angstrom": 2.296}, "Si": {"number": 1.825, "distance_angstrom": 2.148}, "Te": {"number": 0.004, "distance_angstrom": 2.674}}, "Te": {"As": {"number": 1.126, "distance_angstrom": 2.669}, "Si": {"number": 0.204, "distance_angstrom": 2.541}, "S": {"number": 0.001, "distance_angstrom": 2.674}, "Te": {"number": 0.816, "distance_angstrom": 2.882}}}, "small_cells": {"asked": 6, "relaxed": 6, "with_hse06": 6, "whose_relaxation_ended_early": 0, "with_crystalline_order": 0}, "run_times": ["a learned potential's quench at 0.5 K/ps in LAMMPS, 4 melts to a run, 4 runs (399 to 401 atoms): 4,586 to 5,233 s each on 4 vCPUs (AMD EPYC, Intel Xeon).", "a learned potential's quench of 6 small cells in LAMMPS (80 atoms): 198 s on 4 vCPUs (AMD EPYC).", "r²SCAN-D3 relaxation, 6 runs (80 to 81 atoms): 194 to 394 s each on 16 vCPUs (Intel Xeon).", "r²SCAN-D3 single point, 6 runs (80 to 81 atoms): 9 to 21 s each on 16 vCPUs (Intel Xeon).", "HSE06 single point, 6 runs (80 to 81 atoms): 37 to 76 s each on 16 vCPUs (Intel Xeon)."]}